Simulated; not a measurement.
{"formula": "MnCl3", "space_group": "C2/c", "property": "magnetic ground state among collinear orders", "method": {"name": "r²SCAN+U+rVV10 (U = 1.7 eV on Mn)", "program": "dft", "known_error": "On oxides and halides with a U in our tests, it told rightly whether a magnet has a net moment or is an antiferromagnet in 158 of 184, missed measured ordered moments by 0.3 μB on average, and gave an order to 10 of 11 that really have none. Its competing phases and elements may have used any of our builds. Put on one zero, their energies agreed within 0.13 meV per atom in nine of ten, but about one magnetic run in fifty ended in another state."}, "notes": ["The moments are spins alone, and a site's is that within a sphere whose radius is about 0.4 of its atom's shortest bond.", "A label such as Mn1 counts that element's sites, in the structure's order.", "In our tests on five chlorides and bromides, the gap in r²SCAN with a U was up to 1.5 eV too narrow."], "caution": "Some of these results are doubtful; see the notes after them.", "structure": {"cell": {"a": 6.373, "b": 10.108, "c": 11.527, "beta": 93.67}, "sites": [["Mn", "4e", 0, 0.0044, 0.25], ["Mn", "4e", 0, 0.6634, 0.25], ["Cl", "8f", 0.1371, 0.1661, 0.8689], ["Cl", "8f", 0.1612, 0.1579, 0.3683], ["Cl", "8f", 0.1611, 0.4898, 0.8683]], "relaxed_in": "r²SCAN+U+rVV10 (U = 1.7 eV on Mn)", "starting_structure": "a calculated one from the Open Quantum Materials Database"}, "values": {"magnetic_order": "antiferromagnetic", "kind_of_order_is_decided_in_this_method": true, "net_moment_μB_per_formula_unit": 0.0, "site_moments_μB": {"Mn1": [3.73, -3.73], "Mn2": [3.73, -3.73], "Cl2": [0.08, -0.08], "Cl3": [0.07, -0.07]}, "list_of_orders": [{"order": "the ground state's order (spins opposed in all of the Mn1–Mn2 pairs at 3.46 Å, all at 3.56 Å and all of the Mn1–Mn1 pairs at 5.76 Å)", "energy_meV_per_magnetic_atom": -15.4}, {"order": "spins opposed in all of the Mn1–Mn2 pairs at 3.46 Å, all at 3.56 Å and half of the Mn1–Mn1 pairs at 5.76 Å", "energy_meV_per_magnetic_atom": -15.2}, {"order": "spins opposed in all of the Mn1–Mn2 pairs at 3.46 Å, all at 3.56 Å and none of the Mn1–Mn1 pairs at 5.76 Å", "energy_meV_per_magnetic_atom": -15.1}, {"order": "parallel spins", "energy_meV_per_magnetic_atom": 0}]}, "ground_state": {"method": "r²SCAN+U+rVV10", "program": "dft", "energy_above_hull_meV_per_atom": 0}, "notes_on_the_results": {"notes": ["By their coarse meshes of k-points, the list's energies can be several meV off.", "Spins are opposed in all of the Mn1–Mn2 pairs at 3.45 Å and in all at 3.57 Å.", "This is the lowest state found from 22 collinear starts. The list's distances and energies, per Mn, are from rougher runs with fewer k-points, on the structure relaxed from parallel spins. With the two compared states relaxed and with the full k-points, this state lies 16.0 meV per Mn below parallel spins. The list leaves out further states, from −10.7 up.", "The electrons with a U may settle in several states, and this is the lowest that a search found in this cell."]}}